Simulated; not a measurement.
{"formula": "NbRuPt", "space_group": "Cmcm", "property": "plasma frequency and Fermi velocity", "method": {"name": "r²SCAN", "program": "The DFT code and BoltzTraP2 26.3.1", "known_error": "In our tests on 28 metals, its plasma frequencies missed the measured ones by 13% in the median and were mostly too high, most of all in the magnets Fe and FeSn, at 1.7 and 2.6 times the measured."}, "notes": ["BoltzTraP2 interpolated the bands from 342 irreducible k-points. The sums over the Fermi surface are at 300 K, without spin–orbit coupling. The plasma frequency is Drude's, unscreened. All electrons are taken to have one mean free path λ, which isn't calculated. Correlations that make electrons heavier are left out."], "caution": "The crystal's structure or ground state is in some doubt; see the notes after the results.", "values": {"plasma_frequency_eV": 4.8, "rms_fermi_velocity_1e5_m_per_s": 3.92, "resistivity_times_mean_free_path_1e-16_ohm_m2": 9.84, "lowest_plasma_frequency_eV": 3.97, "highest_plasma_frequency_eV": 5.51, "resistivity_times_mean_free_path_along_best_axis_1e-16_ohm_m2": 7.77, "resistivity_times_mean_free_path_along_worst_axis_1e-16_ohm_m2": 14.2}, "structure": {"cell": {"a": 3.968, "b": 11.728, "c": 3.998}, "sites": [["Nb", "4c", 0, 0.1013, 0.25], ["Ru", "4c", 0, 0.7511, 0.25], ["Pt", "4c", 0, 0.4188, 0.25]], "relaxed_in": "r²SCAN", "starting_structure": "a calculated one from the Alexandria database"}, "ground_state": {"method": "r²SCAN", "program": "dft", "energy_above_hull_meV_per_atom": 108, "magnetic_order": "none"}, "notes_on_the_results": {"notes": ["The plasma frequency is 5.51 eV along c, 4.81 along a and 3.97 along b, with a root mean square of 4.80. On their own k-mesh, these sums have 0.89 states per eV and atom at the Fermi level.", "The resistivity times λ is 7.77 × 10⁻¹⁶ Ω m² along c, 9.46 along a and 14.2 along b, with a harmonic mean of 9.84.", "The remaining notes are on the crystal's structure and ground state.", "The crystal lies 108 meV per atom above another structure of this formula, one from our own calculations in space group Cmmm."]}, "run_times": {"this_property": ["r²SCAN single point with band energies, 2 runs (6 atoms, 480 k-points): 19 s (bands at 149 k-points) and 25 s (bands at 320 k-points) on 4 vCPUs (Intel Xeon).", "r²SCAN single point with band energies (6 atoms, 480 k-points, bands at 342 k-points): 8 s on 16 vCPUs (AMD EPYC).", "BoltzTraP2, band interpolation and Boltzmann transport, 2 runs (6 atoms, 7 bands): 9 s (149 irreducible k-points) and 11 s (342 irreducible k-points) on 4 vCPUs (AMD EPYC).", "Together these used 6.4 vCPU-minutes."]}}